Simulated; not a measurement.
{"formula": "Sc5PdAu4", "space_group": "P4/mmm", "property": "relaxed structure and formation energy", "method": {"name": "r²SCAN", "program": "our DFT code", "known_error": "On alloys and other crystals with few anions or none in our tests, it missed measured formation enthalpies by 0.05 eV per atom and volumes by 1.5% on average. Its competing phases and elements may have used any of our builds. Put on one zero, their energies agreed within 0.13 meV per atom in nine of ten, but about one magnetic run in fifty ended in another state."}, "notes": ["A learned potential took the relaxation's first steps, and DFT finished it. No distortion of lower symmetry was looked for, except any that an order of spins or orbitals brings, so the crystal may be unstable against one.", "The values with spin–orbit coupling rest on a further run, with no atom moved. All the others leave it out. In our tests on six compounds, our DFT code and VASP differed by 0.01 eV per atom on average in the coupling's effect on the formation energy.", "The hull is built from a list of measured and predicted phases of these elements, in the same method. Most of those were relaxed by a learned potential and then loosely by DFT, which in a few left the potential's cell as it was.", "In our tests the cohesive energies of 22 transition metals missed by 0.4 eV per atom on average, and a compound carries its elements' errors in proportion.", "The states at the Fermi level are averaged over about 0.1 eV.", "A label such as Sc1 counts that element's sites, in the structure's order.", "The formation energy is relative to hcp Sc (ferromagnetic in r²SCAN, unlike the real metal; the moments lower that metal by about 40 meV per Sc atom), fcc Pd (ferromagnetic in r²SCAN, unlike the real metal; the moments lower that metal by about 10 meV per Pd atom) and fcc Au.", "Our list of phases has no other structure of this formula, so none was compared."], "values": {"formation_energy_eV_per_atom": -0.864, "energy_above_hull_meV_per_atom": 6, "cohesive_energy_eV_per_atom": 4.66, "band_gap_eV": 0.0, "states_at_fermi_level_per_eV_per_atom": 0.59, "unenhanced_sommerfeld_coefficient_mJ_per_K2_per_mol_of_atoms": 1.4, "density_g_per_cm3": 9.74, "volume_Å3_per_atom": 19.09, "magnetic_order": "none", "formation_energy_with_spin_orbit_eV_per_atom": -0.89, "band_gap_with_spin_orbit_eV": 0.0, "states_at_fermi_level_with_spin_orbit_per_eV_per_atom": 0.59, "dimensions_of_bonding": 3, "is_polar": false, "nearest_neighbours_Å": {"Sc–Pd": 2.88, "Sc–Au": 2.92}, "neighbours": {"Sc1": "8 Au at 2.92 Å and 6 Sc (4 at 3.37 and 2 at 3.40 Å)", "Sc2": "8 Au at 2.93 Å and 6 Sc (4 at 3.37 and 2 at 3.40 Å)", "Sc3": "4 Pd at 2.88 Å, 4 Au at 2.92 Å and 6 Sc (1 at 3.22, 4 at 3.37 and 1 at 3.40 Å)", "Pd": "8 Sc at 2.88 Å, 2 Au at 3.30 Å and 4 Pd at 3.37 Å", "Au1": "8 Sc (4 at 2.92 and 4 at 2.93 Å) and 6 Au (4 at 3.37, 1 at 3.38 and 1 at 3.42 Å)", "Au2": "8 Sc (4 at 2.92 and 4 at 2.93 Å), 1 Pd at 3.30 Å and 5 Au (4 at 3.37 and 1 at 3.42 Å)"}, "lowest_mixture_of_other_formulas": [{"formula": "ScAu", "space_group": "Cmcm", "share_of_atoms": 0.8, "formation_energy_eV_per_atom": -0.86, "structure_is_by_analogy": true}, {"formula": "ScPd", "space_group": "Pm-3m", "share_of_atoms": 0.2, "formation_energy_eV_per_atom": -0.908, "structure_is_from": "the Materials Project"}], "energy_above_that_mixture_meV_per_atom": 6}, "structure": {"cell": {"a": 3.369, "c": 16.814}, "sites": [["Sc", "1a", 0, 0, 0], ["Sc", "2g", 0, 0, 0.202], ["Sc", "2g", 0, 0, 0.4043], ["Pd", "1d", 0.5, 0.5, 0.5], ["Au", "2h", 0.5, 0.5, 0.1004], ["Au", "2h", 0.5, 0.5, 0.3039]], "relaxed_in": "r²SCAN", "before_relaxation": {"source": "a calculated one from the Alexandria database", "space_group": "P4/mmm", "cell": {"a": 3.394, "c": 16.837}, "sites": [["Sc", "1a", 0, 0, 0], ["Sc", "2g", 0, 0, 0.2025], ["Sc", "2g", 0, 0, 0.4044], ["Pd", "1d", 0.5, 0.5, 0.5], ["Au", "2h", 0.5, 0.5, 0.1007], ["Au", "2h", 0.5, 0.5, 0.3039]]}}, "notes_on_the_results": {"notes": ["The ScAu in the mixture lies 5 meV per atom below a measured form, which is in space group Pm-3m (COD 1510291).", "The relaxed crystal is itself among the listed phases, one from Alexandria.", "No lower state came from starting with parallel or opposed spins."]}, "run_times": {"relaxation_and_ground_state": ["The learned potential PET-MAD, first guess at the structure, which DFT may not use (10 atoms): 12 s on 4 vCPUs (AMD EPYC).", "Our DFT code, r²SCAN single point, 11 runs (10 atoms): from 12 s (256 k-points, light settings) to 34 s (256 k-points, spin-polarised, light settings) on 4 vCPUs (AMD EPYC), summing to 4.1 min.", "Our DFT code, r²SCAN single point, 2 runs (20 atoms, 128 k-points, spin-polarised, light settings): 14 to 21 s each on 16 vCPUs (AMD EPYC).", "Our DFT code, r²SCAN relaxation (10 atoms, 256 k-points, 4 steps): 11 s on 16 vCPUs (AMD EPYC).", "Our DFT code, r²SCAN single point with band energies (10 atoms, 256 k-points, bands at 141 k-points): 11 s on 16 vCPUs (AMD EPYC).", "Our DFT code, r²SCAN single point with density of states (10 atoms, 98 k-points, 784-point k-mesh for the density of states): 23 s on 4 vCPUs (AMD EPYC).", "Our DFT code, r²SCAN+SOC single point with density of states (10 atoms, 98 k-points, 784-point k-mesh for the density of states): 23 s on 16 vCPUs (AMD EPYC).", "Together these used 40 vCPU-minutes."]}}